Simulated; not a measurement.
{"formula": "Ba3Au2Ga2", "space_group": "Immm", "property": "electric field gradients and quadrupole couplings", "method": {"name": "r²SCAN", "program": "dft", "known_error": "These runs use's own PAW data, which differ from the ground state's."}, "notes": ["The gradients are for atoms at rest. Vzz is the tensor's principal value of largest size. A coupling is the size of eQVzz/h, for the isotope's tabulated quadrupole moment Q (Stone, IAEA, INDC(NDS)-0833, 2021). A site's number counts its element's sites in the structure's order.", "Spin–orbit coupling is left out, which can move the gradients at and beside Au. In our tests it moved some heavy elements' by next to nothing, and Bi's in Bi₂Se₃ by over half."], "caution": "Some of these results are doubtful; see the notes after them.", "structure": {"cell": {"a": 4.697, "b": 4.932, "c": 19.165}, "sites": [["Ba", "2a", 0, 0, 0], ["Ba", "4j", 0.5, 0, 0.1836], ["Au", "4j", 0.5, 0, 0.3669], ["Ga", "4i", 0, 0, 0.4353]], "relaxed_in": "r²SCAN", "starting_structure": "a calculated one from the Alexandria database"}, "values": {"sites": {"Ba1": {"Vzz_1e21_V_per_m2": 10.0, "asymmetry": 0.5, "isotope": "137Ba", "quadrupole_coupling_size_MHz": 57.3, "highest_NQR_line_MHz": 29.8}, "Ba2": {"Vzz_1e21_V_per_m2": -6.58, "asymmetry": 0.42, "isotope": "137Ba", "quadrupole_coupling_size_MHz": 37.5, "highest_NQR_line_MHz": 19.3}, "Au": {"Vzz_1e21_V_per_m2": -29.1, "asymmetry": 0.4, "Vzz_axis": "along a", "isotope": "197Au", "quadrupole_coupling_size_MHz": 385, "highest_NQR_line_MHz": 198}, "Ga": {"Vzz_1e21_V_per_m2": -1.43, "asymmetry": 0.15, "isotope": "69Ga", "quadrupole_coupling_size_MHz": 5.91, "highest_NQR_line_MHz": 2.96}}}, "ground_state": {"method": "r²SCAN", "program": "dft", "energy_above_hull_meV_per_atom": 57, "magnetic_order": "none"}, "notes_on_the_results": {"notes": ["By Löwdin's projections in the DFT code, Au's d orbitals hold 9.66 electrons, and dxy + dx²−y² − (dxz + dyz)/2 − dz² is +0.05, with z along the axis of Vzz. These counts move charge from anions to cations, so they compare only between sites with like neighbours, and to about 0.03 electron. A positive imbalance makes Vzz more positive, but uneven p orbitals, which aren't counted, often outweigh it.", "The gradient at Au is less sure than the known error says. Those of linear gold(I) were 11 to 38% too small, and those of square-planar gold(III) up to 1.9 mm/s off, most of all where the measured one is near zero.", "At Ba1, Ba2 and Ga, a coarser mesh of k-points may change the gradient by up to a quarter, or by 0.04 × 10²¹ V/m² where it is small."]}, "run_times": {"this_property": ["r²SCAN single point with electric field gradients (7 atoms, 1,728 k-points): 79 s on 4 vCPUs (Intel Xeon).", "r²SCAN single point with electric field gradients on a coarser k-mesh as a check (7 atoms, 1,125 k-points): 96 s on 4 vCPUs (Intel Xeon).", "r²SCAN single point (7 atoms, 480 k-points): 38 s on 4 vCPUs (AMD EPYC).", "Together these used 14 vCPU-minutes."]}}